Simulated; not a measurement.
{"title": "The residual resistivity of RhAl (CsCl type) with W on sites of Rh, 11.8 for each 100 of all its sites, which is 24% of its Rh sites", "composition, at.%": {"Rh": 38.2, "Al": 50.0, "W": 11.8}, "the perfect crystal": "RhAl (CsCl type), Pm-3m (221)", "series": ["The residual resistivity of RhAl (CsCl type) with W on sites of Rh", "The residual resistivity of RhAl (CsCl type) with defects, about 12 for each 100 of all the crystal's sites", "The residual resistivity of aluminides with W on sites of the other element, about 12 for each 100 of all the crystal's sites"], "method": "The Kubo–Greenwood formula, summed by our own script on the levels and velocities of plane-wave PAW DFT in VASP 6.6.1, in r²SCAN, PBEsol and LDA, all on structures that PBEsol relaxed at 400 eV on 2×2×2 k-points. Each method has one self-consistent run on each cell, on 8 other inequivalent k-points, at 400 eV, with a Gaussian smearing of 0.1 eV and the PBE PAW datasets Al, Rh and W. The runs have no spin, and no moments were tried. A periodic cell conducts perfectly by itself, so each one's conductivity, as a mean over directions, was summed with an added scattering rate η of 0.1 to 0.5 eV (a Lorentzian's half width), and fitted to 1/(ρ + aη) + cη. The result is the cells' mean ρ, and the extrapolation is our own. The atoms are at rest, so it leaves out phonons, as well as grain boundaries, surfaces, spin–orbit coupling and localisation beyond the cell.", "structures found by": "Three supercells of different shapes each had 106 Rh and 106 Al sites. In each, 25 random Rh atoms were replaced by W. Each cell was shaken and relaxed on the learned potential PET-MAD, and PBEsol then relaxed its atoms and its cell. The disorder is frozen in, and wasn't annealed. We didn't calculate whether the crystal would hold so much, or would hold it in this form, so a real film may instead have other defects, clusters or a second phase.", "our tests": "We compared about 680 of our results with about 3 defects for each 100 sites, in PBEsol, with the dilute limit by another method and program, which they needn't match exactly. In hosts with ample carriers, about 530 defects with no spin gave a median of 0.99 times that limit, with four fifths between 0.78 and 1.22 times, and all between 0.3 and 2.5. Another 70 weak scatterers, whose limit is under 5 µΩ·cm, gave 0.8 to 2.3 times, and 34 that were run with spin 0.2 to 1.9. In semimetals and other hosts with few carriers, 46 gave 0.1 to 3.3 times. That leaves out the cases that we call unresolved and ten whose guests lay in another place, and no larger amount was compared. The functionals share these errors, so their spread is no bound on them.", "lab check": "This method narrowly passed its lab check on crystals. r²SCAN (or PBEsol, for three with moments) was off by a factor of 1.32 on average, where our limit for passing is 1.35, against the measured residual resistivities of 21 crystals with 2 to 26% of vacancies or solutes. It gave 0.6 to 1.3 times the measured value, but 3.5 times for one nitride whose perfect crystal is unstable. It put in the right order all ten pairs that differ only in amount, and whose measured values differ by over 20%. None had interstitials or exchanged atoms, and none was of NiAl, TiN, Ru, Mo, Rh or Ir.", "results": {"r²SCAN": {"the residual resistivity, in µΩ·cm": 153, "the same from each cell alone, µΩ·cm": [140, 151, 167], "the same from η of 0.2 to 0.6 eV, µΩ·cm": 156, "the same for the perfect crystal, which should give zero, µΩ·cm": 0.7, "states at the Fermi level, per eV and atom": 0.33, "the perfect crystal's states there": 0.23}, "PBEsol": {"the residual resistivity, in µΩ·cm": 153, "the same from each cell alone, µΩ·cm": [139, 153, 166], "the same from η of 0.2 to 0.6 eV, µΩ·cm": 156, "the same for the perfect crystal, which should give zero, µΩ·cm": 0.7, "states at the Fermi level, per eV and atom": 0.36, "the perfect crystal's states there": 0.25}, "LDA": {"the residual resistivity, in µΩ·cm": 151, "the same from each cell alone, µΩ·cm": [138, 152, 164], "the same from η of 0.2 to 0.6 eV, µΩ·cm": 155, "the same for the perfect crystal, which should give zero, µΩ·cm": 0.7, "states at the Fermi level, per eV and atom": 0.36, "the perfect crystal's states there": 0.25}}, "the methods' range, as % of their mean": 1, "the resistivity over the number of defects for each 100 of all the sites, µΩ·cm": {"r²SCAN": 13, "PBEsol": 13, "LDA": 13}, "the relaxed cells, in PBEsol": {"density, g/cm³": 9.06, "the perfect crystal's density, g/cm³": 8.22, "swelling over the perfect crystal with as many sites, % by volume (unsure by 0.5 points or more)": 4.1, "the largest principal strain of any cell against the perfect crystal, at equal volumes, % (unsure by up to 2 points)": 0.5, "rms move of the atoms from their sites, Å": 0.12, "shortest and typical distance from an atom of the first element to the nearest of the second, Å": {"W–W": [2.44, 2.56], "W–Rh": [2.91, 3.0], "W–Al": [2.5, 2.6], "Rh–Rh": [2.89, 2.96], "Rh–Al": [2.43, 2.53], "Al–Al": [2.7, 2.9]}}, "the first cell": {"vectors, Å": [[-0.002, -12.011, 6.004], [3.021, -6.016, -12.029], [15.118, 3.009, 3.01]], "atoms, Å": [["Al", 4.59, -10.54, -7.55], ["Al", 4.54, -16.51, -4.58], ["Al", 4.59, -13.49, -4.55], ["Al", 4.53, -13.47, -1.55], ["Al", 4.53, -10.47, -4.47], ["Al", 4.53, -10.54, -1.48], ["Al", 4.51, -10.51, 1.5], ["Al", 4.46, -10.49, 4.51], ["Al", 4.47, -7.52, -7.72], ["Al", 4.49, -7.65, -4.3], ["Al", 4.54, -7.53, -1.46], ["Al", 4.54, -7.55, 1.51], ["Al", 4.47, -7.49, 4.49], ["Al", 4.56, -4.46, -7.65], ["Al", 4.78, -4.37, -4.5], ["Al", 4.64, -4.54, -1.39], ["Al", 4.5, -4.53, 1.5], ["Al", 7.58, -10.5, -7.5], ["Al", 4.56, -13.5, 1.5], ["Al", 4.49, -1.51, -1.46], ["Al", 4.52, -1.49, 1.48], ["Al", 7.56, -16.51, -4.57], ["Al", 7.52, -13.51, -4.56], ["Al", 7.55, -13.38, -1.66], ["Al", 7.56, -10.47, -4.55], ["Al", 7.56, -10.52, -1.48], ["Al", 7.55, -10.51, 1.5], ["Al", 7.61, -10.5, 4.52], ["Al", 7.66, -7.53, -7.64], ["Al", 7.65, -7.53, -4.39], ["Al", 7.56, -7.53, -1.46], ["Al", 7.56, -7.56, 1.5], ["Al", 7.66, -7.53, 4.48], ["Al", 10.65, -13.57, -4.48], ["Al", 7.57, -4.63, -7.69], ["Al", 7.54, -4.62, -4.36], ["Al", 7.57, -4.52, -1.47], ["Al", 7.62, -4.53, 1.5], ["Al", 10.59, -10.51, -7.48], ["Al", 7.57, -13.39, 1.62], ["Al", 7.61, -1.49, -1.46], ["Al", 7.57, -1.47, 1.49], ["Al", 10.52, -7.52, -7.52], ["Al", 7.55, -10.49, 7.48], ["Al", 10.55, -13.5, -1.53], ["Al", 10.6, -10.44, -4.51], ["Al", 10.59, -10.5, -1.49], ["Al", 10.59, -10.52, 1.48], ["Al", 10.61, -10.52, 4.51], ["Al", 10.54, -7.49, -4.5], ["Al", 10.56, -7.48, -1.45], ["Al", 10.6, -7.52, 1.51], ["Al", 10.61, -7.6, 4.44], ["Al", 13.52, -13.74, -4.4], ["Al", 10.49, -4.5, -7.51], ["Al", 10.53, -4.5, -4.5], ["Al", 10.58, -4.48, -1.48], ["Al", 10.57, -4.51, 1.52], ["Al", 10.41, -4.54, 4.37], ["Al", 10.56, -1.49, -4.51], ["Al", 10.48, -1.52, -1.61], ["Al", 10.43, -1.48, 1.66], ["Al", 13.49, -7.39, -7.51], ["Al", 10.59, 1.48, 1.54], ["Al", 13.58, -13.51, -1.51], ["Al", 13.44, -10.3, -4.37], ["Al", 13.59, -10.49, -1.53], ["Al", 13.59, -10.51, 1.46], ["Al", 13.6, -10.55, 4.5], ["Al", 13.56, -7.46, -4.54], ["Al", 13.6, -7.46, -1.49], ["Al", 13.6, -7.51, 1.51], ["Al", 13.59, -7.53, 4.52], ["Al", 13.69, -7.6, 7.48], ["Al", 13.6, -4.51, -7.48], ["Al", 13.37, -4.59, -4.63], ["Al", 13.52, -4.5, -1.42], ["Al", 13.63, -4.51, 1.53], ["Al", 13.74, -4.64, 4.49], ["Al", 16.74, -10.45, -4.55], ["Al", 13.48, -1.41, -4.55], ["Al", 13.69, -1.51, -1.63], ["Al", 13.76, -1.49, 1.64], ["Al", 13.67, -1.42, 4.47], ["Al", 13.6, 1.48, 1.51], ["Al", 16.62, -4.51, -7.51], ["Al", 16.61, -13.5, -1.57], ["Al", 16.55, -10.45, -1.54], ["Al", 16.63, -10.49, 1.48], ["Al", 1.5, -13.54, 1.46], ["Al", 16.6, -7.5, -4.54], ["Al", 16.6, -7.45, -1.47], ["Al", 1.5, -10.56, -1.5], ["Al", 1.51, -10.55, 1.5], ["Al", 1.5, -10.53, 4.49], ["Al", 16.88, -4.56, -4.58], ["Al", 16.68, -4.57, -1.42], ["Al", 1.51, -7.51, -1.5], ["Al", 1.53, -7.54, 1.51], ["Al", 4.53, -13.53, -7.54], ["Al", 16.75, -1.39, -4.5], ["Al", 16.48, -1.43, -1.65], ["Al", 1.42, -4.51, -1.4], ["Al", 1.57, -4.56, 1.47], ["Al", 1.51, -1.52, -1.53], ["Al", 4.57, -7.5, -10.56], ["Rh", 0.02, -6.04, 2.97], ["Rh", 15.13, 2.97, 2.96], ["Rh", 3.03, -15.04, -6.07], ["Rh", 3.0, -11.96, -2.99], ["Rh", 3.0, -12.01, 0.01], ["Rh", 2.97, -12.05, 3.0], ["Rh", 3.05, -9.03, -6.0], ["Rh", 3.0, -9.03, -2.89], ["Rh", 3.02, -9.04, 0.02], ["Rh", 2.99, -9.03, 2.99], ["Rh", 3.03, -5.97, -9.12], ["Rh", 3.03, -6.07, 0.0], ["Rh", 3.02, -6.04, 2.98], ["Rh", 3.1, -2.95, -6.0], ["Rh", 3.01, -3.0, 0.01], ["Rh", 2.99, 0.01, -0.01], ["Rh", 6.02, -15.02, -6.06], ["Rh", 6.06, -14.99, -3.06], ["Rh", 6.05, -11.97, -6.03], ["Rh", 6.02, -11.96, -3.04], ["Rh", 6.01, -12.02, -0.02], ["Rh", 6.09, -9.04, -9.05], ["Rh", 6.07, -9.05, -2.95], ["Rh", 6.05, -9.04, -0.01], ["Rh", 6.04, -9.01, 2.99], ["Rh", 6.07, -6.01, -9.11], ["Rh", 6.05, -6.07, -2.95], ["Rh", 6.07, -6.08, 0.02], ["Rh", 6.08, -2.96, -2.96], ["Rh", 6.08, -3.01, 2.99], ["Rh", 6.05, 0.02, 0.0], ["Rh", 9.07, -15.03, -3.03], ["Rh", 9.13, -12.02, -6.02], ["Rh", 9.08, -12.0, 0.02], ["Rh", 9.09, -11.97, 3.02], ["Rh", 9.09, -8.98, -6.0], ["Rh", 9.1, -8.98, -2.95], ["Rh", 9.07, -9.02, 0.02], ["Rh", 9.13, -9.05, 2.97], ["Rh", 9.12, -9.06, 6.0], ["Rh", 9.08, -6.03, -9.07], ["Rh", 9.05, -6.01, -6.0], ["Rh", 9.08, -6.01, -2.93], ["Rh", 9.09, -6.03, 0.02], ["Rh", 9.08, -6.07, 2.96], ["Rh", 9.08, -3.03, -3.01], ["Rh", 9.1, -3.02, 0.01], ["Rh", 9.0, -2.97, 3.02], ["Rh", 9.1, 0.01, 0.03], ["Rh", 12.07, -15.1, -2.95], ["Rh", 12.09, -12.02, -2.97], ["Rh", 12.06, -11.98, -0.01], ["Rh", 12.07, -11.98, 2.99], ["Rh", 12.05, -8.97, -6.0], ["Rh", 12.04, -8.91, -2.94], ["Rh", 12.08, -8.99, 0.0], ["Rh", 12.12, -9.03, 2.99], ["Rh", 12.12, -9.05, 6.0], ["Rh", 12.01, -5.97, -9.0], ["Rh", 11.97, -6.01, -6.05], ["Rh", 12.02, -6.0, -3.0], ["Rh", 12.08, -6.0, 0.02], ["Rh", 12.12, -6.05, 3.0], ["Rh", 12.0, -2.99, -6.03], ["Rh", 12.07, -3.01, -3.02], ["Rh", 12.08, 0.04, 3.01], ["Rh", 15.12, -15.05, -2.97], ["Rh", 15.08, -11.98, -0.07], ["Rh", 15.07, -11.97, 2.94], ["Rh", 15.07, -8.92, -3.01], ["Rh", 15.07, -8.98, 0.02], ["Rh", 15.11, -9.03, 3.0], ["Rh", 15.11, -9.04, 5.98], ["Rh", 15.09, -6.01, -6.02], ["Rh", 15.1, -6.02, 0.05], ["Rh", 15.16, -6.06, 2.99], ["Rh", 15.14, -6.07, 5.97], ["Rh", 15.14, -3.02, 0.0], ["Rh", 15.17, -3.06, 3.03], ["Rh", 15.11, 0.02, -0.01], ["Rh", 15.16, 0.05, 3.0], ["W", 3.02, -14.96, -3.1], ["W", 3.03, -11.98, -5.99], ["W", 3.07, -9.09, -9.1], ["W", 3.24, -5.98, -5.86], ["W", 3.03, -5.74, -3.11], ["W", 3.02, -3.23, -3.01], ["W", 6.02, -11.97, 3.06], ["W", 6.05, -8.78, -6.02], ["W", 6.05, -8.96, 5.96], ["W", 5.94, -6.2, -6.03], ["W", 6.06, -6.01, 3.01], ["W", 6.33, -3.0, -6.07], ["W", 6.08, -3.0, 0.04], ["W", 9.09, -11.96, -3.08], ["W", 8.79, -3.01, -6.01], ["W", 12.28, -12.05, -5.96], ["W", 11.87, -5.94, 6.21], ["W", 12.09, -2.76, 0.08], ["W", 12.09, -3.0, 3.21], ["W", 12.09, -0.27, 0.03], ["W", 15.09, -12.01, -3.27], ["W", 15.09, -9.09, -6.26], ["W", 15.08, -5.78, -3.04], ["W", 15.12, -2.99, -5.8], ["W", 15.11, -3.19, -3.26]]}, "run_times": ["relaxations with the learned potential PET-MAD, and not DFT, 4 runs (212 atoms): 23 to 44 s each on 4 vCPUs (AMD EPYC, Intel Xeon).", "PBEsol relaxation, in VASP, 4 runs (212 atoms): 643 to 2,579 s each on 32 vCPUs (AMD EPYC, Intel Xeon).", "r²SCAN single point with optical matrix elements, in VASP, 6 runs (212 atoms): 1,139 to 4,499 s each on 32 vCPUs (AMD EPYC, Intel Xeon).", "PBEsol single point with optical matrix elements, in VASP, 6 runs (212 atoms): 793 to 2,709 s each on 32 vCPUs (AMD EPYC, Intel Xeon).", "LDA single point with optical matrix elements, in VASP, 6 runs (212 atoms): 850 to 2,430 s each on 32 vCPUs (AMD EPYC, Intel Xeon)."]}